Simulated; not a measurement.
{"formula": "Co3Pt", "space_group": "P4/mmm", "property": "magnetocrystalline anisotropy and orbital moments", "method": {"name": "r²SCAN with spin–orbit coupling, in the projected form, by second variation, summed by tetrahedra", "program": "dft", "known_error": "On 20 ferromagnetic metals in our tests, given their measured structures and orders, it had the measured easy direction for 16 and the anisotropy constant within a factor of two for 10, but another order can reverse its sign. r²SCAN has no unique form for spins that can tilt. On 60 random magnets with small cells, in the DFT code but with smearing, older PAW data and coarser k-meshes, the spin–orbit part in its multicollinear form, which we trust less, differed from the projected form's by a median of 21%, and had the other sign for 6. In the projected form, second variation came within 10% of self-consistent runs for 56 of the 58 of those that had both."}, "notes": ["With so heavy an element, second variation can be a third off a self-consistent result.", "The anisotropy is for 0 K, and includes the dipolar energy. We haven't tested the orbital moments against measurements.", "An element's sites are numbered as they come in the structure.", "The remaining notes are on the crystal's structure and ground state.", "r²SCAN puts the magnetic metals Cr, Fe and Co too low in energy beside many of their compounds, so one that has been made can seem unstable, most of all where that element is among its competing phases.", "r²SCAN can give a metal moments that are too large, or that the real one lacks, and can choose the wrong order."], "caution": "The crystal's structure or ground state is in some doubt; see the notes after the results.", "values": {"anisotropy_constant_MJ_per_m3": -2.3, "anisotropy_energy_meV_per_magnetic_atom": -0.23, "easy_plane_at_right_angles_to": "c", "direction_is_clear_of_the_k_point_error": true, "field_that_turns_it_out_of_the_plane_T": 3.9, "spin_magnetisation_T": 1.48, "orbital_moments_μB": {"spins along c": {"Co1": 0.09, "Co2": 0.083, "Pt": 0.066}, "spins along a": {"Co1": 0.067, "Co2": 0.064, "Pt": 0.096}}}, "measured": ["Measured on Co3Pt (phase not stated): magnetic anisotropy constant 2 MJ/m³ (K1).", "Measured on Co3Pt (phase not stated): magnetic anisotropy constant 2 MJ/m³ (298 K).", "Measured on Co3Pt (hexagonal, P63/mmc): magnetic anisotropy constant 2 MJ/m³.", "Measured on Co3Pt (hexagonal, P63/mmc): saturation magnetisation 1.4 T.", "Measured on Co3Pt (phase not stated): saturation magnetisation 1.382 T."], "structure": {"cell": {"a": 2.641, "c": 6.965}, "sites": [["Co", "1a", 0, 0, 0], ["Co", "2h", 0.5, 0.5, 0.2287], ["Pt", "1b", 0, 0, 0.5]], "relaxed_in": "r²SCAN", "starting_structure": "a calculated one from the Alexandria database"}, "ground_state": {"method": "r²SCAN", "program": "dft", "energy_above_hull_meV_per_atom": 89, "magnetic_order": "ferromagnetic"}, "notes_on_the_results": {"notes": ["Spin–orbit coupling is added to the collinear state by second variation. In r²SCAN the spin moments within atomic spheres are Co1 1.96, Co2 2.11, Pt 0.32 μB. The magnetic atoms are taken to be those of Co1 and Co2.", "The spins lie in the plane at right angles to c. Along c they cost 0.232 meV per magnetic atom more, so K = −2.30 MJ/m³, to within about 0.24 from the k-points and how they are summed.", "In meV per magnetic atom, the energy along a less that along c is made of −0.205 from spin–orbit coupling in second variation with smearing, −0.012 from removing the smearing and −0.016 from the dipolar fields between the atoms (without a sample's shape). Half the change in each element's spin–orbit energy is Co +0.209, Pt −0.412. That splits what two elements cause together equally between them, and would add up to the first part if second order were exact.", "Orbital moments are means over a site's atoms, projected on orthogonalised (Löwdin) atomic orbitals, in second variation, and positive where parallel to the atom's spin.", "As a magnet it has no easy axis, and so no magnetic hardness.", "The dipolar part is summed over the spin density of the run without spin–orbit coupling. It leaves out each atom's field on itself, taking an atom to be all the points that lie nearest to it. With touching spheres as the atoms, it would be −0.015 meV per magnetic atom, in place of −0.016.", "In its projected form, r²SCAN sees the spin density only along the direction that is being tested, so a tilt of the spins away from that direction has no exchange field.", "The finest k-mesh has 27,000 points. The directions' energies are summed on it by tetrahedra, which have no smearing but converge more slowly with the k-mesh. The density, the spin and orbital moments and the elements' shares have a Gaussian smearing of 0.1 eV. The PAW data and the cutoff, of 627 eV, are the defaults of the DFT code.", "The remaining notes are on the crystal's structure and ground state.", "The crystal lies 89 meV per atom above another structure of this formula, one from the Materials Project in space group P6_3/mmc."]}, "run_times": {"this_property": ["r²SCAN single point (4 atoms, 1,000 k-points, spin-polarised): 21 s on 4 vCPUs (Intel Xeon).", "NumPy and SciPy, dipolar sum over the spin density: 3 s on 4 vCPUs (Intel Xeon).", "r²SCAN single point with force-theorem magnetic anisotropy, continued from the converged state, 2 runs (4 atoms, 1,000 k-points, spin-polarised): 2.0 min (8,000-point k-mesh for the non-self-consistent bands) and 4.3 min (27,000-point k-mesh for the non-self-consistent bands) on 4 vCPUs (Intel Xeon).", "Together these used 27 vCPU-minutes."]}}